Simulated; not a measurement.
{"property": "energy of a planar fault", "host": "Ag", "host_structure": "fcc", "fault": "twin lamella three spacings thick on (1 1 1)", "series": ["The twin lamella three spacings thick on (1 1 1) in fcc crystals", "Planar faults in fcc Ag"], "definition": "The energy is the excess over the perfect crystal, for each unit of the fault's area. The energy is the whole inclusion's, with both its faces.", "method": "r²SCAN, with plane waves and PAW, in a periodic cell of 12 atoms with no vacuum, and one fault in its 28 Å. The stacking defines the structure, so none was searched for. The atoms and the cell relaxed along the normal, keeping the threefold symmetry. The plane waves faded out smoothly about a cutoff of 420 eV, with Gaussian smearing of 0.2 eV, and energies are taken to zero width. It was relaxed on 21×21×2 k-points, and its energy is on 38×38×4. The DFT code's search for lower electronic states ran on each final structure, and included magnetic ones. PBEsol, RPBE and LDA repeated it as single points on r²SCAN's structures, at 330, 330 and 330 eV. The structures were scaled by 0.988 for PBEsol, 1.026 for RPBE and 0.975 for LDA, which brings the pure host to that functional's own volume. There is no spin–orbit coupling, and no vibration or temperature. Neighbours are listed out to 3.54 Å, or to 1.22 times the nearest one's distance if that is more.", "known_errors": "Against measured intrinsic faults in eight fcc metals, three of them from compilations, the median error was 7% (11 mJ/m²) in r²SCAN, 9% in PBEsol and 21% in RPBE. Other stackings weren't checked, nor any hcp metal but Co. Cells half as long again moved 14 faults' energies by 1.2 mJ/m² (0.5%) on average, and at most by 9 (2.5%). A metal's expansion is an estimate, corrected by the finer mesh's stress and a guessed stiffness, and can differ by 0.05 Å from its relaxed structure's.", "fault_energy_mJ_per_m2": {"r2SCAN": 19.8, "PBEsol": 25.8, "RPBE": 13.5, "LDA": 29.1}, "agreement": "The methods agree on the sign. They span 15.6, or 71% of their mean size.", "at_the_fault_r2SCAN": {"energy_for_each_cell_of_the_plane_meV": 9.0, "area_of_that_cell_ang2": 7.3, "on_the_coarser_mesh_mJ_per_m2": 25.8, "expansion_along_the_normal_ang": 0.02, "before_relaxing_mJ_per_m2": 20.1, "layers_by_cubic_or_hexagonal_stacking": "cccchcchcccc", "nearest_inequivalent_atoms": [{"element": "Ag", "height_ang": -3.56, "stacking": "hexagonal", "neighbours_ang": "12 Ag at 2.905", "bader_charge_e": 0.0}, {"element": "Ag", "height_ang": -1.19, "stacking": "cubic", "neighbours_ang": "12 Ag at 2.904", "bader_charge_e": 0.0}]}, "perfect_crystal_r2SCAN": {"space_group": "Fm-3m (225)", "unstrained_cell_to_which_the_indices_refer": {"a_ang": 4.105, "b_ang": 4.105, "c_ang": 4.105, "alpha": 90.0, "beta": 90.0, "gamma": 90.0}, "bulk_modulus_at_fixed_shape_and_sites_GPa": 103, "atoms": [{"element": "Ag", "neighbours_ang": "12 Ag at 2.903", "bader_charge_e": 0.0}]}, "structure_r2SCAN": {"space_group": "P-3m1 (164)", "cell_ang": [[2.903, 0.0, 0.0], [1.451, 2.514, 0.0], [0.0, 0.0, 28.458]], "atoms_ang": ["Ag 0.000 0.000 -0.009", "Ag 2.903 1.676 2.361", "Ag 1.451 0.838 4.731", "Ag 0.000 0.000 7.101", "Ag 2.903 1.676 9.475", "Ag 0.000 0.000 11.850", "Ag 1.451 0.838 14.220", "Ag 2.903 1.676 16.595", "Ag 1.451 0.838 18.969", "Ag 0.000 0.000 21.339", "Ag 2.903 1.676 23.709", "Ag 1.451 0.838 26.079"]}, "run_times": ["r²SCAN relaxation of the perfect crystal, in the DFT code (1 atoms): 11 s on 8 vCPUs (AMD EPYC).", "r²SCAN relaxation of a fault, with single points of it and of the perfect crystal, in the DFT code (12 atoms): 148 s on 16 vCPUs (AMD EPYC).", "PBEsol search for the perfect crystal's volume, in the DFT code (1 atoms): 5 s on 8 vCPUs (AMD EPYC).", "PBEsol single points on r²SCAN's structures, in the DFT code (12 atoms): 188 s on 16 vCPUs (Intel Xeon).", "RPBE search for the perfect crystal's volume, in the DFT code (1 atoms): 6 s on 8 vCPUs (AMD EPYC).", "RPBE single points on r²SCAN's structures, in the DFT code (12 atoms): 205 s on 16 vCPUs (Intel Xeon).", "LDA search for the perfect crystal's volume, in the DFT code (1 atoms): 4 s on 8 vCPUs (AMD EPYC).", "LDA single points on r²SCAN's structures, in the DFT code (12 atoms): 184 s on 16 vCPUs (Intel Xeon)."]}